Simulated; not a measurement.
{"material": "amorphous SiO₂/largely crystalline HfO₂ with an oxide layer of 50% Lu and 50% Mg", "family": "dipole layers between amorphous silica and largely crystalline hafnia", "design": {"dopant": "Mg", "codopant": "Lu", "share": 50}, "added_cations_1e14_per_cm2": {"Lu": 3.63, "Mg": 3.63}, "method": "Learned potentials made this structure. NEP89 quenched the two films, and PET-MAD relaxed them, and then, with every mass set to 25 u, melted the middle of the stack at 5000 K, held it at 3200 K for 4.5 ps, cooled it to 1400 K in 9 ps and then to 100 K, and relaxed it. r²SCAN at 500 eV (PAW, Γ point, dipole correction) then relaxed it for up to 12 steps, towards 0.12 eV/Å. Atoms tagged 0 stayed where the potentials put them, and those tagged 2 moved as one body. The undoped stacks' and crystalline oxides' values were calculated beforehand in the DFT code, with the same PAW files. A threshold shift is the vacuum step of a blank, which is the same stack with a layer of HfO₂, less this stack's.", "check_against_measurements": "This method missed its check: for six elements, differences between mean shifts were 0.32 V off, where 0.25 was allowed and predicting no change gives 0.44. That supports a large change's direction, and not its size. The other quantities are unchecked. No measured shift was compared for Lu.", "limits": "There is no silicon channel, gate metal or fixed charge, and the layer was put at the interface by hand. The potentials have no explicit long-range electrostatics. PET-MAD's energies favour large dipoles more than r²SCAN's do, so it probably exaggerates differences between layers. The slab's free faces can set its gap. The melt's height is fixed by an assumed volume for each oxide, which the added thickness mostly repeats.", "note": "This is one small glass. Its step scatters from glass to glass by 0.6 to 1.2 V, depending on the layer, so only the mean of many is a prediction. A state's shares are as the DFT code divides it among the atoms, and another division would give other shares.", "zero_of_the_shifts": "The blank only adds HfO₂ to HfO₂, which should shift nothing, yet its vacuum step lies 0.26 ± 0.05 V from that of the stack with no layer, for an unknown cause. So the zero of these shifts is unsure by about that much, and those from the blank were mostly more negative than the measured ones.", "threshold_shift_of_all_cells_V": {"mean": -0.289, "standard_error": 0.077, "cells": 128, "mean_from_the_stack_with_no_layer": -0.025}, "r2SCAN": {"vacuum_step_hafnia_less_silica_eV": -1.024, "slab_gap_eV": 4.171, "highest_filled_state_shares": {"O": 0.95, "Si": 0.0, "Hf": 0.05, "Lu": 0.0, "Mg": 0.0}, "lowest_empty_state_shares": {"O": 0.43, "Si": 0.0, "Hf": 0.55, "Lu": 0.01, "Mg": 0.0}, "threshold_shift_V": -0.121, "largest_force_left_eV_per_angstrom": 0.457, "dopants": {"Lu": {"effective_coordination_number": 5.13, "oxygen_bond_angstrom": 2.224, "share_of_its_oxygens_on_Si": 0.41, "share_of_its_oxygens_on_Hf": 0.73}, "Mg": {"effective_coordination_number": 4.38, "oxygen_bond_angstrom": 2.057, "share_of_its_oxygens_on_Si": 0.53, "share_of_its_oxygens_on_Hf": 0.47}}, "Si_O_Si_bridges": 39, "oxygens_on_one_Si": 18, "O_O_bonds": 0}, "structure_from_the_learned_potentials": {"cell_angstrom": [10.5, 10.5, 28.0], "elements": "O O O O O O O O O Si O O Si Si O Si Si Si O O O O O O O Si O O O O O Si O O O O O O O O O O Si Si Si O Si O O O Si O O O Si Si O O Si Si Si O Si O Si Si O O Si O Si Si O Hf O O Hf Hf Hf O O Hf Hf O O O O Hf O O O O Hf Hf Hf Hf Hf O O O O Hf Hf O O O Hf O Hf O O O Hf Hf O O Hf O O Hf O Hf O O O Hf Hf O O O O O O Hf O O O O O O O O O O O Lu O Lu Lu O O Mg O O Mg O O O O Lu Mg Mg", "tags": "011011101101010001010010001001110010000111001101111111010001000001001111211122121221111211221111112221122222122211212222221212211111221222121111111111111111111111", "positions_angstrom": [[2.528, 2.356, 7.619], [1.504, 6.02, 10.537], [0.608, 10.49, 10.106], [9.384, 2.866, 5.346], [4.965, 8.543, 14.895], [3.322, 3.464, 11.918], [0.68, 3.514, 12.048], [5.701, 1.542, 8.004], [8.498, 3.365, 11.908], [1.648, 7.47, 9.826], [9.777, 0.232, 5.616], [8.863, 6.443, 11.9], [1.121, 2.605, 8.393], [1.982, 2.638, 11.498], [4.651, 5.591, 5.076], [5.046, 5.304, 8.23], [5.757, 1.38, 6.391], [9.97, 9.509, 9.604], [10.267, 6.33, 7.432], [9.184, 4.799, 9.722], [6.161, 8.542, 7.734], [0.676, 4.146, 8.236], [9.624, 0.774, 12.65], [8.3, 8.687, 6.064], [2.06, 7.514, 8.217], [2.782, 2.344, 6.0], [4.589, 9.808, 12.467], [6.246, 7.569, 5.291], [6.214, 5.723, 7.199], [8.758, 9.616, 10.713], [0.096, 8.016, 9.854], [7.395, 6.566, 11.195], [2.756, 3.814, 5.312], [6.211, 10.37, 5.917], [7.34, 2.696, 9.715], [10.495, 1.789, 7.551], [9.468, 9.701, 8.07], [2.093, 6.323, 5.907], [4.251, 1.66, 5.778], [2.618, 8.361, 10.803], [1.606, 2.432, 9.926], [5.463, 9.148, 10.234], [6.706, 8.83, 6.237], [8.045, 3.649, 5.932], [5.527, 0.004, 11.252], [4.857, 5.968, 14.224], [3.29, 5.213, 5.895], [8.322, 9.287, 13.434], [2.016, 1.238, 12.308], [4.95, 6.679, 9.216], [5.32, 7.008, 15.372], [5.202, 3.919, 9.101], [5.094, 1.365, 10.461], [6.871, 5.062, 10.841], [1.117, 7.121, 6.946], [7.998, 3.945, 10.514], [1.428, 1.684, 5.351], [7.371, 4.934, 5.104], [9.78, 4.975, 8.198], [3.99, 9.541, 14.065], [6.162, 5.963, 5.593], [6.855, 2.518, 5.956], [9.676, 9.382, 6.5], [8.59, 4.231, 7.372], [10.389, 1.69, 5.92], [6.026, 7.961, 9.196], [3.717, 4.89, 7.425], [0.492, 8.458, 6.254], [8.416, 10.274, 12.155], [7.416, 7.384, 9.764], [5.779, 2.411, 9.349], [1.235, 8.138, 14.434], [3.484, 9.235, 22.924], [1.668, 10.042, 18.573], [10.393, 0.06, 19.311], [6.87, 5.481, 19.207], [1.735, 2.834, 22.494], [1.735, 8.083, 22.491], [0.454, 5.635, 12.205], [6.986, 6.794, 22.86], [3.785, 5.519, 19.113], [3.484, 5.419, 21.393], [5.235, 8.082, 22.492], [1.481, 8.18, 18.058], [1.597, 0.798, 17.164], [5.544, 1.165, 16.818], [7.93, 2.664, 17.494], [10.488, 0.169, 21.393], [9.117, 6.934, 18.036], [9.928, 4.835, 16.59], [10.482, 3.985, 22.917], [5.234, 9.549, 21.104], [1.134, 4.702, 15.197], [3.927, 4.512, 17.259], [5.438, 6.749, 18.84], [9.65, 2.758, 13.341], [4.065, 4.199, 13.646], [6.373, 8.325, 18.192], [10.486, 6.795, 22.86], [3.486, 1.545, 22.866], [1.735, 4.298, 21.102], [5.002, 1.296, 18.679], [6.516, 2.519, 15.785], [8.737, 9.553, 21.1], [1.737, 1.572, 20.912], [8.738, 6.824, 20.906], [8.735, 2.832, 22.486], [10.486, 9.236, 22.918], [8.719, 1.084, 18.614], [6.982, 3.983, 22.913], [5.232, 1.57, 20.906], [6.986, 1.543, 22.857], [8.046, 8.266, 17.089], [0.556, 6.508, 17.648], [5.235, 6.821, 20.908], [6.883, 0.593, 19.273], [5.233, 2.833, 22.487], [8.734, 4.302, 21.099], [8.74, 1.573, 20.904], [10.484, 5.418, 21.392], [1.737, 6.82, 20.908], [6.985, 0.167, 21.391], [1.84, 4.835, 17.289], [3.485, 3.986, 22.919], [5.545, 3.016, 14.115], [6.984, 5.418, 21.391], [3.485, 0.168, 21.397], [6.949, 7.1, 15.604], [3.121, 3.888, 15.38], [6.349, 7.273, 12.199], [10.14, 2.645, 18.429], [4.648, 6.548, 16.824], [1.738, 9.547, 21.1], [8.736, 8.085, 22.488], [2.726, 8.504, 13.654], [3.485, 6.793, 22.863], [10.485, 1.544, 22.863], [5.232, 4.3, 21.097], [3.563, 0.037, 19.231], [6.985, 9.234, 22.917], [3.671, 2.86, 18.45], [5.768, 4.062, 16.734], [8.663, 10.264, 17.026], [0.808, 9.73, 14.653], [0.37, 7.601, 13.139], [1.302, 9.874, 11.954], [0.172, 5.203, 19.269], [1.499, 3.372, 19.008], [8.41, 7.221, 13.904], [2.02, 5.35, 13.472], [9.926, 4.86, 13.903], [1.858, 0.992, 15.263], [8.428, 2.197, 14.904], [0.619, 2.656, 14.982], [4.419, 7.897, 11.642], [6.932, 0.389, 11.922], [9.328, 8.117, 15.549], [3.572, 0.367, 14.742], [1.285, 6.941, 15.578], [8.718, 4.624, 18.449], [9.666, 2.83, 16.394], [9.375, 10.034, 15.03]]}, "structure_after_r2SCAN": {"cell_angstrom": [10.5, 10.5, 28.0], "elements": "O O O O O O O O O Si O O Si Si O Si Si Si O O O O O O O Si O O O O O Si O O O O O O O O O O Si Si Si O Si O O O Si O O O Si Si O O Si Si Si O Si O Si Si O O Si O Si Si O Hf O O Hf Hf Hf O O Hf Hf O O O O Hf O O O O Hf Hf Hf Hf Hf O O O O Hf Hf O O O Hf O Hf O O O Hf Hf O O Hf O O Hf O Hf O O O Hf Hf O O O O O O Hf O O O O O O O O O O O Lu O Lu Lu O O Mg O O Mg O O O O Lu Mg Mg", "tags": "011011101101010001010010001001110010000111001101111111010001000001001111211122121221111211221111112221122222122211212222221212211111221222121111111111111111111111", "positions_angstrom": [[2.528, 2.356, 7.619], [1.571, 5.997, 10.399], [0.642, 10.482, 10.025], [9.384, 2.866, 5.346], [5.06, 8.868, 14.733], [3.176, 3.523, 11.803], [0.483, 3.682, 11.876], [5.701, 1.542, 8.004], [8.303, 3.56, 11.882], [1.678, 7.48, 9.793], [9.777, 0.232, 5.616], [8.724, 6.623, 11.868], [1.121, 2.605, 8.393], [1.796, 2.759, 11.485], [4.651, 5.591, 5.076], [5.046, 5.304, 8.23], [5.757, 1.38, 6.391], [9.969, 9.496, 9.606], [10.267, 6.33, 7.432], [9.212, 4.896, 9.741], [6.161, 8.542, 7.734], [0.676, 4.146, 8.236], [9.361, 0.897, 12.769], [8.3, 8.687, 6.064], [2.06, 7.514, 8.217], [2.782, 2.344, 6.0], [4.412, 10.004, 12.323], [6.246, 7.569, 5.291], [6.214, 5.723, 7.199], [8.839, 9.651, 10.786], [0.105, 7.999, 9.861], [7.279, 6.726, 11.145], [2.756, 3.814, 5.312], [6.211, 10.37, 5.917], [7.366, 2.805, 9.622], [10.495, 1.789, 7.551], [9.468, 9.701, 8.07], [2.093, 6.323, 5.907], [4.251, 1.66, 5.778], [2.642, 8.374, 10.749], [1.539, 2.383, 9.93], [5.367, 9.251, 10.129], [6.706, 8.83, 6.237], [8.045, 3.649, 5.932], [5.489, 0.029, 11.168], [4.633, 6.342, 13.923], [3.29, 5.213, 5.895], [8.419, 9.183, 13.492], [1.689, 1.445, 12.461], [4.914, 6.693, 9.17], [5.216, 7.273, 15.112], [5.175, 3.928, 9.1], [5.157, 1.457, 10.466], [6.81, 5.227, 10.677], [1.117, 7.121, 6.946], [7.924, 4.087, 10.442], [1.428, 1.684, 5.351], [7.371, 4.934, 5.104], [9.78, 4.975, 8.198], [3.98, 9.773, 13.942], [6.162, 5.963, 5.593], [6.855, 2.518, 5.956], [9.676, 9.382, 6.5], [8.59, 4.231, 7.372], [10.389, 1.69, 5.92], [5.931, 8.011, 9.193], [3.717, 4.89, 7.425], [0.492, 8.458, 6.254], [8.37, 10.203, 12.24], [7.376, 7.543, 9.732], [5.803, 2.45, 9.318], [1.319, 8.22, 14.093], [3.133, 9.725, 22.602], [1.293, 10.384, 18.155], [10.086, 0.465, 18.995], [6.486, 5.92, 18.909], [1.384, 3.324, 22.172], [1.384, 8.573, 22.17], [0.272, 5.783, 11.899], [6.636, 7.284, 22.539], [3.437, 5.943, 18.808], [3.133, 5.909, 21.072], [4.884, 8.572, 22.171], [1.119, 8.498, 17.807], [0.95, 0.708, 16.471], [5.269, 1.545, 16.543], [7.654, 3.059, 17.27], [10.137, 0.66, 21.071], [8.66, 7.297, 17.909], [9.564, 5.26, 16.27], [10.132, 4.475, 22.596], [4.883, 10.04, 20.782], [1.015, 4.961, 14.94], [3.643, 4.878, 17.004], [5.067, 7.187, 18.548], [9.492, 2.854, 13.216], [3.886, 4.493, 13.408], [6.027, 8.752, 17.882], [10.135, 7.286, 22.538], [3.135, 2.035, 22.544], [1.384, 4.789, 20.78], [4.674, 1.695, 18.375], [6.28, 2.91, 15.564], [8.386, 10.044, 20.778], [1.386, 2.062, 20.59], [8.387, 7.314, 20.584], [8.384, 3.322, 22.165], [10.135, 9.727, 22.596], [8.418, 1.453, 18.307], [6.631, 4.473, 22.592], [4.881, 2.061, 20.584], [6.635, 2.034, 22.535], [7.695, 8.599, 16.871], [0.072, 6.96, 17.18], [4.884, 7.312, 20.587], [6.566, 1.004, 18.968], [4.882, 3.323, 22.166], [8.383, 4.792, 20.777], [8.39, 2.064, 20.582], [10.133, 5.908, 21.07], [1.386, 7.311, 20.587], [6.634, 0.657, 21.07], [1.541, 5.188, 16.98], [3.134, 4.476, 22.598], [5.409, 3.377, 13.844], [6.633, 5.909, 21.07], [3.134, 0.658, 21.076], [6.843, 7.24, 15.408], [2.972, 4.143, 15.143], [6.155, 7.39, 12.057], [9.921, 2.988, 18.112], [4.426, 6.889, 16.511], [1.387, 10.037, 20.778], [8.385, 8.576, 22.167], [2.865, 8.559, 13.516], [3.134, 7.284, 22.542], [10.134, 2.034, 22.542], [4.882, 4.79, 20.776], [3.17, 0.484, 18.843], [6.634, 9.725, 22.595], [3.324, 3.243, 18.156], [5.5, 4.439, 16.497], [8.393, 10.535, 16.752], [0.824, 9.78, 14.18], [0.491, 7.72, 12.78], [1.426, 9.936, 11.829], [-0.184, 5.645, 18.937], [1.172, 3.894, 18.752], [8.577, 7.059, 14.027], [1.906, 5.501, 13.2], [9.839, 5.209, 13.705], [1.67, 1.246, 14.697], [8.182, 2.751, 14.716], [0.426, 2.963, 14.787], [4.25, 7.87, 11.876], [6.863, 0.226, 11.964], [9.444, 8.158, 15.69], [3.45, 0.548, 14.621], [1.254, 7.132, 15.287], [8.362, 5.046, 18.204], [9.433, 3.247, 16.176], [9.564, 10.053, 15.044]]}, "run_times": ["melt and quench of 2 cells with the learned potential PET-MAD, 64 runs (162 atoms): 2,270 to 4,951 s each on 4 vCPUs (AMD EPYC, Intel Xeon).", "r²SCAN relaxation, 128 runs (162 atoms): 87 to 965 s each on 16 vCPUs (AMD EPYC, Intel Xeon).", "HSE06 single point, 4 runs (162 atoms): 624 to 1,263 s each on 16 vCPUs (AMD EPYC, Intel Xeon)."]}